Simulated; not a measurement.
{"material": "AlSb/Hg₀.₁₈₇₅Zn₀.₈₁₂₅Te on AlSb(110)", "family": "junctions between semiconductors of different families", "design": {"substrate": "AlSb", "face": "110", "first": "AlSb", "second": "Hg0.1875Zn0.8125Te"}, "junction": "AlSb/Hg₀.₁₈₇₅Zn₀.₈₁₂₅Te on AlSb(110)", "substrate": "AlSb", "face": "110", "method": "VASP. Each layer is strained to the substrate's lattice and relaxed in r²SCAN+rVV10. Its band edges are HSE06's, plus the shift that spin–orbit coupling gives the valence edge in r²SCAN. A superlattice of the two, relaxed in r²SCAN, lines them up. An alloy's conduction edge is the centre of its lowest unfolded valley. Its valence edge comes from the centre of its cell's three top levels, split again by the standard three-band formula, with its parents' calculated splitting under this strain and the cell's own strength of spin–orbit coupling.", "check_against_measurements": {"summary": "Against 14 measured junctions between families, the barrier for holes missed by 0.38 eV on average and by up to 0.75. Ten have germanium or its tin alloy as one side, six of them from one laboratory, and all ten steps came out too large in size. Only two join a III–V to a II–VI, and both came out about 0.2 eV too small. The other two, with silicon and copper chloride, came out 0.6 eV too small, and silicon-rich layers were left out of these rules after that was seen. Ten were measured on (001), where the offset depends on the interface's make-up, and all were calculated on (110). Barriers for electrons missed by 0.34 on average, their changes were no better than predicting none, and the gaps weren't scored.", "properties": {"barrier for holes": {"bar": "missed, with values 0.38 eV off on average against a bar of 0.34, though its error in a change is 0.17 where predicting no change has 0.49", "least_change_taken_as_resolved": "0.65 eV"}}, "failed": {"barrier for electrons": "an error in a change of 0.34 eV, against a bar of 0.17 and 0.33 for predicting no change"}}, "limits": "The atoms are at rest and the interfaces abrupt. Each layer is taken as coherent and uniform, whether or not it could be grown so. This method's gaps are mostly too small, by up to about 0.3 eV in cubic III–V compounds, 0.5 in cubic II–VI ones and 0.9 in ZnO, so it can close a narrow gap that is really open. Real interfaces between families mix and dope each other, which is left out. Against the centre of the top levels in cells of 256 atoms, in r²SCAN without spin–orbit coupling, an alloy's valence edge was mostly within 0.04 eV, but up to 0.12 too low in alloys of very unlike anions, whose highest, partly localised level lay up to 0.18 above it. The small cell also mixes the valleys, so the conduction edge can lie 0.3 eV above the cell's lowest level, and is then uncertain by about 0.1.", "definition": "A barrier is the step in energy that a carrier meets in passing from the first layer into the second, as the mean of the superlattice's two interfaces. For electrons it is the second layer's conduction edge less the first's, and for holes the first layer's valence edge less the second's.", "barriers_eV": {"HSE06": {"electrons": -0.309, "holes": 0.267}, "HSE06 with spin–orbit coupling": {"electrons": -0.309, "holes": 0.211}}, "alignment_as_calculated": "of type II, with electrons in the second layer and holes in the first, whose edges lie 1.23 eV apart, though its smaller barrier is near enough to zero for the method's error to change the type", "first_layer": {"material": "AlSb", "cell": "four atoms", "unstrained_a_by_Vegards_law_A": 6.165, "mean_strain_in_plane_percent": 0.0, "strain_along_growth_axis_percent": -0.0, "mean_tensile_stress_in_plane_GPa": -0.0, "mean_bond_lengths_A": {"Al–Sb": 2.67}, "band_gap_eV": {"HSE06": 1.748, "HSE06 with spin–orbit coupling": 1.543}, "HSE06_valleys_above_conduction_edge_eV": {"Δ": [0.0, 0.0, 0.0], "X": [0.02, 0.02, 0.02], "L": [0.17, 0.17, 0.17, 0.17], "Γ": [0.48]}, "r2SCAN_splitting_of_top_two_valence_bands_eV": 0.0, "structure_before_relaxing": {"cell_A": [[4.359, 0.0, 0.0], [0.0, 6.165, 0.0], [0.0, 0.0, 4.359]], "symbols": ["Al", "Sb", "Al", "Sb"], "positions_A": [[0.0, 0.0, 1.09], [0.0, 1.541, 3.269], [2.18, 3.082, 3.269], [2.18, 4.624, 1.09]]}, "structure_after_relaxing": {"cell_A": [[4.359, 0.0, 0.0], [0.0, 6.165, 0.0], [0.0, 0.0, 4.359]], "symbols": ["Al", "Sb", "Al", "Sb"], "positions_A": [[0.0, 0.0, 1.09], [0.0, 1.541, 3.269], [2.18, 3.082, 3.269], [2.18, 4.624, 1.09]]}}, "second_layer": {"material": "Hg0.1875Zn0.8125Te", "cell": "one special quasirandom structure of 32 atoms", "unstrained_a_by_Vegards_law_A": 6.171, "mean_strain_in_plane_percent": -0.1, "strain_along_growth_axis_percent": 0.01, "mean_tensile_stress_in_plane_GPa": -0.0, "mean_bond_lengths_A": {"Hg–Te": 2.801, "Zn–Te": 2.643}, "band_gap_eV": {"HSE06": 1.706, "HSE06 with spin–orbit coupling": 1.444}, "HSE06_valleys_above_conduction_edge_eV": {"Γ": [0.0], "L": [0.63, 0.63, 0.6, 0.6], "X": [1.08, 1.08, 1.16], "Δ": [1.09, 1.09, 1.1]}, "splitting_of_top_two_valence_bands_from_its_parents_under_this_strain_eV": 0.007, "small_cells_own_highest_level_above_the_valence_edge_eV": 0.027, "structure_before_relaxing": {"cell_A": [[8.719, 0.0, 0.0], [0.0, 12.33, 0.0], [0.0, 0.0, 8.732]], "symbols": ["Hg", "Te", "Zn", "Te", "Zn", "Te", "Zn", "Te", "Hg", "Te", "Zn", "Te", "Zn", "Te", "Zn", "Te", "Zn", "Te", "Zn", "Te", "Zn", "Te", "Zn", "Te", "Hg", "Te", "Zn", "Te", "Zn", "Te", "Zn", "Te"], "positions_A": [[0.0, 0.0, 1.092], [0.0, 1.541, 3.275], [2.18, 3.082, 3.275], [2.18, 4.624, 1.092], [0.0, 0.0, 5.458], [0.0, 1.541, 7.641], [2.18, 3.082, 7.641], [2.18, 4.624, 5.458], [0.0, 6.165, 1.092], [0.0, 7.706, 3.275], [2.18, 9.248, 3.275], [2.18, 10.789, 1.092], [0.0, 6.165, 5.458], [0.0, 7.706, 7.641], [2.18, 9.248, 7.641], [2.18, 10.789, 5.458], [4.359, 0.0, 1.092], [4.359, 1.541, 3.275], [6.539, 3.082, 3.275], [6.539, 4.624, 1.092], [4.359, 0.0, 5.458], [4.359, 1.541, 7.641], [6.539, 3.082, 7.641], [6.539, 4.624, 5.458], [4.359, 6.165, 1.092], [4.359, 7.706, 3.275], [6.539, 9.248, 3.275], [6.539, 10.789, 1.092], [4.359, 6.165, 5.458], [4.359, 7.706, 7.641], [6.539, 9.248, 7.641], [6.539, 10.789, 5.458]]}, "structure_after_relaxing": {"cell_A": [[8.719, 0.0, 0.0], [0.0, 12.33, 0.0], [0.0, 0.0, 8.728]], "symbols": ["Hg", "Te", "Zn", "Te", "Zn", "Te", "Zn", "Te", "Hg", "Te", "Zn", "Te", "Zn", "Te", "Zn", "Te", "Zn", "Te", "Zn", "Te", "Zn", "Te", "Zn", "Te", "Hg", "Te", "Zn", "Te", "Zn", "Te", "Zn", "Te"], "positions_A": [[0.0, -0.002, 1.091], [0.0, 1.606, 3.389], [2.204, 3.053, 3.337], [2.179, 4.424, 1.091], [0.0, -0.002, 5.455], [0.0, 1.606, 7.521], [2.204, 3.053, 7.573], [2.19, 4.651, 5.455], [-0.0, 6.18, 1.091], [0.0, 7.803, 3.375], [2.194, 9.278, 3.324], [2.282, 10.696, 1.091], [0.0, 6.17, 5.455], [-0.0, 7.803, 7.535], [2.194, 9.278, 7.586], [2.18, 10.841, 5.455], [4.359, -0.002, 1.091], [4.359, 1.511, 3.286], [6.515, 3.053, 3.337], [6.54, 4.424, 1.091], [4.359, 0.005, 5.455], [4.359, 1.511, 7.624], [6.515, 3.053, 7.573], [6.529, 4.651, 5.455], [4.359, 6.174, 1.091], [4.359, 7.775, 3.387], [6.525, 9.278, 3.324], [6.437, 10.696, 1.091], [4.359, 6.158, 5.455], [4.359, 7.775, 7.523], [6.525, 9.278, 7.586], [6.539, 10.841, 5.455]]}}, "superlattice_before_relaxing": {"cell_A": [[8.719, 0.0, 0.0], [0.0, 12.33, 0.0], [0.0, 0.0, 34.893]], "symbols": ["Al", "Sb", "Al", "Sb", "Al", "Sb", "Al", "Sb", "Al", "Sb", "Al", "Sb", "Al", "Sb", "Al", "Sb", "Al", "Sb", "Al", "Sb", "Al", "Sb", "Al", "Sb", "Al", "Sb", "Al", "Sb", "Al", "Sb", "Al", "Sb", "Al", "Sb", "Al", "Sb", "Al", "Sb", "Al", "Sb", "Al", "Sb", "Al", "Sb", "Al", "Sb", "Al", "Sb", "Al", "Sb", "Al", "Sb", "Al", "Sb", "Al", "Sb", "Al", "Sb", "Al", "Sb", "Al", "Sb", "Al", "Sb", "Hg", "Te", "Zn", "Te", "Zn", "Te", "Zn", "Te", "Hg", "Te", "Zn", "Te", "Zn", "Te", "Zn", "Te", "Zn", "Te", "Zn", "Te", "Zn", "Te", "Zn", "Te", "Hg", "Te", "Zn", "Te", "Zn", "Te", "Zn", "Te", "Hg", "Te", "Zn", "Te", "Zn", "Te", "Zn", "Te", "Hg", "Te", "Zn", "Te", "Zn", "Te", "Zn", "Te", "Zn", "Te", "Zn", "Te", "Zn", "Te", "Zn", "Te", "Hg", "Te", "Zn", "Te", "Zn", "Te", "Zn", "Te"], "positions_A": [[8.719, 0.0, 1.09], [8.719, 1.541, 3.269], [2.18, 3.082, 3.269], [2.18, 4.624, 1.09], [8.719, 0.0, 5.449], [8.719, 1.541, 7.629], [2.18, 3.082, 7.629], [2.18, 4.624, 5.449], [8.719, 0.0, 9.808], [8.719, 1.541, 11.988], [2.18, 3.082, 11.988], [2.18, 4.624, 9.808], [8.719, 0.0, 14.168], [8.719, 1.541, 16.347], [2.18, 3.082, 16.347], [2.18, 4.624, 14.168], [8.719, 6.165, 1.09], [8.719, 7.706, 3.269], [2.18, 9.248, 3.269], [2.18, 10.789, 1.09], [8.719, 6.165, 5.449], [8.719, 7.706, 7.629], [2.18, 9.248, 7.629], [2.18, 10.789, 5.449], [8.719, 6.165, 9.808], [8.719, 7.706, 11.988], [2.18, 9.248, 11.988], [2.18, 10.789, 9.808], [8.719, 6.165, 14.168], [8.719, 7.706, 16.347], [2.18, 9.248, 16.347], [2.18, 10.789, 14.168], [4.359, 0.0, 1.09], [4.359, 1.541, 3.269], [6.539, 3.082, 3.269], [6.539, 4.624, 1.09], [4.359, 0.0, 5.449], [4.359, 1.541, 7.629], [6.539, 3.082, 7.629], [6.539, 4.624, 5.449], [4.359, 0.0, 9.808], [4.359, 1.541, 11.988], [6.539, 3.082, 11.988], [6.539, 4.624, 9.808], [4.359, 0.0, 14.168], [4.359, 1.541, 16.347], [6.539, 3.082, 16.347], [6.539, 4.624, 14.168], [4.359, 6.165, 1.09], [4.359, 7.706, 3.269], [6.539, 9.248, 3.269], [6.539, 10.789, 1.09], [4.359, 6.165, 5.449], [4.359, 7.706, 7.629], [6.539, 9.248, 7.629], [6.539, 10.789, 5.449], [4.359, 6.165, 9.808], [4.359, 7.706, 11.988], [6.539, 9.248, 11.988], [6.539, 10.789, 9.808], [4.359, 6.165, 14.168], [4.359, 7.706, 16.347], [6.539, 9.248, 16.347], [6.539, 10.789, 14.168], [0.0, 12.328, 18.528], [0.0, 1.606, 20.827], [2.204, 3.053, 20.774], [2.179, 4.424, 18.528], [0.0, 12.328, 22.892], [0.0, 1.606, 24.958], [2.204, 3.053, 25.01], [2.19, 4.651, 22.892], [8.719, 6.18, 18.528], [0.0, 7.803, 20.812], [2.194, 9.278, 20.761], [2.282, 10.696, 18.528], [0.0, 6.17, 22.892], [0.0, 7.803, 24.972], [2.194, 9.278, 25.024], [2.18, 10.841, 22.892], [4.359, 12.328, 18.528], [4.359, 1.511, 20.723], [6.515, 3.053, 20.774], [6.54, 4.424, 18.528], [4.359, 0.005, 22.892], [4.359, 1.511, 25.061], [6.515, 3.053, 25.01], [6.529, 4.651, 22.892], [4.359, 6.174, 18.528], [4.359, 7.775, 20.824], [6.525, 9.278, 20.761], [6.437, 10.696, 18.528], [4.359, 6.158, 22.892], [4.359, 7.775, 24.96], [6.525, 9.278, 25.024], [6.539, 10.841, 22.892], [0.0, 12.328, 27.256], [0.0, 1.606, 29.555], [2.204, 3.053, 29.502], [2.179, 4.424, 27.256], [0.0, 12.328, 31.62], [0.0, 1.606, 33.686], [2.204, 3.053, 33.738], [2.19, 4.651, 31.62], [8.719, 6.18, 27.256], [0.0, 7.803, 29.54], [2.194, 9.278, 29.489], [2.282, 10.696, 27.256], [0.0, 6.17, 31.62], [0.0, 7.803, 33.7], [2.194, 9.278, 33.751], [2.18, 10.841, 31.62], [4.359, 12.328, 27.256], [4.359, 1.511, 29.451], [6.515, 3.053, 29.502], [6.54, 4.424, 27.256], [4.359, 0.005, 31.62], [4.359, 1.511, 33.789], [6.515, 3.053, 33.738], [6.529, 4.651, 31.62], [4.359, 6.174, 27.256], [4.359, 7.775, 29.552], [6.525, 9.278, 29.489], [6.437, 10.696, 27.256], [4.359, 6.158, 31.62], [4.359, 7.775, 33.688], [6.525, 9.278, 33.752], [6.539, 10.841, 31.62]]}, "superlattice_after_relaxing": {"cell_A": [[8.719, 0.0, 0.0], [0.0, 12.33, 0.0], [0.0, 0.0, 34.893]], "symbols": ["Al", "Sb", "Al", "Sb", "Al", "Sb", "Al", "Sb", "Al", "Sb", "Al", "Sb", "Al", "Sb", "Al", "Sb", "Al", "Sb", "Al", "Sb", "Al", "Sb", "Al", "Sb", "Al", "Sb", "Al", "Sb", "Al", "Sb", "Al", "Sb", "Al", "Sb", "Al", "Sb", "Al", "Sb", "Al", "Sb", "Al", "Sb", "Al", "Sb", "Al", "Sb", "Al", "Sb", "Al", "Sb", "Al", "Sb", "Al", "Sb", "Al", "Sb", "Al", "Sb", "Al", "Sb", "Al", "Sb", "Al", "Sb", "Hg", "Te", "Zn", "Te", "Zn", "Te", "Zn", "Te", "Hg", "Te", "Zn", "Te", "Zn", "Te", "Zn", "Te", "Zn", "Te", "Zn", "Te", "Zn", "Te", "Zn", "Te", "Hg", "Te", "Zn", "Te", "Zn", "Te", "Zn", "Te", "Hg", "Te", "Zn", "Te", "Zn", "Te", "Zn", "Te", "Hg", "Te", "Zn", "Te", "Zn", "Te", "Zn", "Te", "Zn", "Te", "Zn", "Te", "Zn", "Te", "Zn", "Te", "Hg", "Te", "Zn", "Te", "Zn", "Te", "Zn", "Te"], "positions_A": [[8.719, 0.025, 1.113], [8.719, 1.628, 3.239], [2.18, 3.17, 3.242], [2.18, 4.669, 1.048], [8.719, 0.08, 5.409], [8.719, 1.626, 7.579], [2.181, 3.162, 7.605], [2.18, 4.703, 5.427], [8.719, 0.084, 9.748], [8.719, 1.641, 11.907], [2.18, 3.178, 11.974], [2.18, 4.708, 9.784], [8.719, 0.084, 14.058], [8.719, 1.668, 16.171], [2.227, 3.09, 16.317], [2.19, 4.705, 14.178], [8.719, 6.188, 1.11], [8.719, 7.795, 3.236], [2.18, 9.339, 3.242], [2.179, 10.834, 1.045], [8.719, 6.245, 5.41], [8.719, 7.793, 7.584], [2.18, 9.333, 7.603], [2.18, 10.871, 5.427], [8.719, 6.246, 9.753], [8.719, 7.775, 11.935], [2.176, 9.324, 11.964], [2.178, 10.872, 9.787], [8.719, 6.237, 14.113], [8.719, 7.861, 16.213], [2.194, 9.339, 16.296], [2.184, 10.895, 14.131], [4.359, 0.026, 1.093], [4.359, 1.625, 3.23], [6.538, 3.17, 3.242], [6.538, 4.669, 1.048], [4.359, 0.081, 5.411], [4.359, 1.62, 7.595], [6.538, 3.162, 7.605], [6.538, 4.703, 5.427], [4.359, 0.084, 9.778], [4.359, 1.64, 11.951], [6.539, 3.178, 11.974], [6.538, 4.708, 9.784], [4.359, 0.105, 14.127], [4.359, 1.511, 16.38], [6.491, 3.09, 16.317], [6.529, 4.705, 14.178], [4.359, 6.188, 1.116], [4.359, 7.795, 3.238], [6.538, 9.339, 3.242], [6.539, 10.834, 1.045], [4.359, 6.244, 5.408], [4.359, 7.793, 7.577], [6.539, 9.333, 7.603], [6.539, 10.871, 5.427], [4.359, 6.246, 9.742], [4.359, 7.793, 11.907], [6.543, 9.324, 11.964], [6.54, 10.872, 9.787], [4.359, 6.244, 14.063], [4.359, 7.83, 16.18], [6.524, 9.339, 16.296], [6.534, 10.895, 14.131], [-0.0, 12.424, 18.366], [-0.0, 1.484, 20.844], [2.197, 2.936, 20.811], [2.178, 4.412, 18.605], [-0.0, 12.227, 22.926], [-0.0, 1.5, 25.003], [2.203, 2.954, 25.044], [2.19, 4.545, 22.923], [8.719, 6.247, 18.381], [-0.0, 7.674, 20.839], [2.191, 9.145, 20.807], [2.256, 10.66, 18.601], [-0.0, 6.063, 22.929], [-0.0, 7.699, 25.01], [2.195, 9.179, 25.049], [2.181, 10.739, 22.919], [4.359, 12.304, 18.501], [4.359, 1.409, 20.761], [6.521, 2.936, 20.811], [6.541, 4.412, 18.605], [4.359, -0.095, 22.93], [4.359, 1.41, 25.101], [6.516, 2.954, 25.044], [6.529, 4.545, 22.923], [4.359, 6.245, 18.371], [4.359, 7.652, 20.84], [6.527, 9.145, 20.807], [6.463, 10.66, 18.601], [4.359, 6.056, 22.924], [4.359, 7.669, 25.002], [6.523, 9.179, 25.049], [6.538, 10.739, 22.919], [-0.0, 12.239, 27.318], [-0.0, 1.5, 29.636], [2.203, 2.951, 29.518], [2.177, 4.333, 27.287], [-0.0, 12.233, 31.72], [-0.0, 1.539, 33.812], [2.181, 3.11, 33.86], [2.185, 4.555, 31.627], [8.719, 6.101, 27.313], [-0.0, 7.722, 29.603], [2.196, 9.198, 29.521], [2.281, 10.599, 27.284], [-0.0, 6.068, 31.665], [-0.0, 7.679, 33.791], [2.179, 9.253, 33.871], [2.18, 10.736, 31.668], [4.359, 12.228, 27.294], [4.359, 1.406, 29.49], [6.515, 2.951, 29.518], [6.542, 4.333, 27.287], [4.359, -0.094, 31.664], [4.359, 1.536, 33.775], [6.537, 3.11, 33.86], [6.534, 4.555, 31.627], [4.359, 6.093, 27.321], [4.359, 7.689, 29.627], [6.523, 9.198, 29.521], [6.437, 10.599, 27.284], [4.359, 6.063, 31.694], [4.359, 7.686, 33.804], [6.54, 9.253, 33.871], [6.539, 10.736, 31.668]]}, "run_times": ["r²SCAN+rVV10 relaxation of a strained layer in VASP, 2 runs (4 to 32 atoms): 86 to 3,026 s each on 16 vCPUs (AMD EPYC).", "r²SCAN and HSE06 levels of a strained layer in VASP, 2 runs (4 to 32 atoms): 51 to 1,949 s each on 16 vCPUs (AMD EPYC, Intel Xeon).", "r²SCAN levels of a strained layer, without and with spin–orbit coupling, in VASP, 2 runs (4 to 32 atoms): 33 to 1,059 s each on 16 vCPUs (AMD EPYC).", "r²SCAN relaxation of the superlattice in VASP (128 atoms): 2,604 s on 60 vCPUs (Intel Xeon)."]}